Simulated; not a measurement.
{"material": "LaGe on 3C-SiC(001)", "family": "contacts to silicon carbide", "design": {"semiconductor": "3C-SiC", "face": "(001)", "contact": "LaGe"}, "name": "LaGe on 3C-SiC(001)", "semiconductor": "3C-SiC", "semiconductor_face": "(001)", "contact": "LaGe", "contact_structure": "relaxed from COD 7222537", "contact_space_group": "Cmcm", "spin": "none, so any magnetic order is left out", "terminating_element": null, "segregated_element": null, "method": "Periodic cells of alternating semiconductor and contact, each with two interfaces and its own orientation of the contact, which takes the strain. The learned potential PET-MAD chose each cell's endings and arrangement. Our DFT code then relaxed all but the semiconductor's middle in r²SCAN (PAW, 480 eV). A barrier joins r²SCAN's Fermi level to the bulk's HSE06 band edges through the electrostatic potential in that middle, with spin–orbit coupling in the valence edge. It and the interface energy are means of the cell's two interfaces. The interface energy is against the bulk semiconductor and the strained contact, whose strain energy is the learned potential's, at the chemical potentials given, which are in the middle of any range that is left free, and against the pure element for any added atoms. That with no reservoir has each cell at the potentials that favour it least, of those that the two crystals allow. A relaxation has settled once its forces are under 0.12 eV/Å and the next step promises under 0.03 eV, or once they are under 0.35 eV/Å and two steps have gained under 0.03 eV.", "check_against_measurements": {"summary": "This method failed its comparison with measurements on such contacts. Against 8 published barriers of cleanly laid or reacted contacts on bare 6H-SiC, it was 0.39 eV off (root mean square), and 0.18 eV too high on average. Seven more, on oxygen-covered 3C-SiC, were 0.71 eV too low. Over all 15, the difference between two contacts was 0.51 eV off, which is worse than the 0.41 eV of predicting none, and had the right sign in only 12 of 23 pairs that differ by 0.2 eV or more. Most compounds, and interface energies, are unchecked. The calculated gaps are 0.11 to 0.14 eV under the measured ones in Hara's thesis (Kyoto University). So these values are this method's, and aren't known to be a real contact's.", "properties": {}}, "notes": ["every interface is clean and at 0 K; the search lets the outer 3 to 4 Å of each crystal mix, which for a reactive metal can take up most or all of the contact, as that may be only 11 Å thick", "the search is short and can miss the lowest arrangement, and the barriers have no image lowering or band bending", "the k-mesh is shifted to leave out the zone's centre, so states at a band's very edge aren't sampled; a negative barrier means that the Fermi level lies in the band, and its size is rough", "VASP supplied the band edges' small steps from the k-mesh to the true extrema, and the spin–orbit shift"], "electron_barrier_eV": 0.54, "hole_barrier_eV": 1.68, "hse06_band_gap_eV": 2.22, "interface_energy_J_per_m2": 1.6, "interface_energy_with_no_reservoir_J_per_m2": 2.45, "values_are": "means over the cells", "cells_without_a_result": 0, "barrier_standard_error_eV": 0.19, "barrier_standard_error_is": "from the 0.27 eV by which such a contact's cells usually scatter", "chemical_potentials_against_the_elements_eV": {"Si": -0.36, "C": -0.36, "La": -0.95, "Ge": -0.95}, "cells": [{"contact_face": "(001)", "contact_strains_percent": [-5.0, -5.9], "area_angstrom2": 56.9, "formula": "C54Ge16La20Si60", "electron_barrier_eV": 0.57, "hole_barrier_eV": 1.65, "interface_energy_J_per_m2": 1.46, "k_mesh": [4, 4, 1], "largest_force_eV_per_angstrom": 0.051, "relaxation_settled": true, "thickest_mixed_layer_angstrom": 0.0, "contact_atoms": 36, "contact_atoms_over_3.6_angstrom_from_the_semiconductors": 28, "structure_from_the_learned_potential": {"lattice_angstrom": [[3.079, 6.157, 0.0], [-6.157, 6.157, 0.0], [1.515, 1.547, 38.881]], "species": ["Ge", "Ge", "Ge", "Ge", "La", "La", "La", "La", "Si", "Si", "Si", "Si", "Si", "Si", "C", "C", "C", "C", "C", "C", "Si", "Si", "Si", "Si", "Si", "Si", "C", "C", "C", "C", "C", "C", "Si", "Si", "Si", "Si", "Si", "Si", "C", "C", "C", "C", "C", "C", "Si", "Si", "Si", "Si", "Si", "Si", "C", "C", "C", "C", "C", "C", "Si", "Si", "Si", "Si", "Si", "Si", "C", "C", "C", "C", "C", "C", "Si", "Si", "Si", "Si", "Si", "Si", "C", "C", "C", "C", "C", "C", "Si", "Si", "Si", "Si", "Si", "Si", "C", "C", "C", "C", "C", "C", "Si", "Si", "Si", "Si", "Si", "Si", "C", "C", "C", "C", "C", "C", "Si", "Si", "Si", "Si", "Si", "Si", "C", "C", "C", "C", "C", "C", "Si", "Si", "Si", "Si", "Si", "Si", "La", "La", "La", "La", "Ge", "Ge", "Ge", "Ge", "La", "La", "La", "La", "Ge", "Ge", "Ge", "Ge", "La", "La", "La", "La", "Ge", "Ge", "Ge", "Ge", "La", "La", "La", "La"], "cartesian_positions_angstrom": [[-1.688, 7.512, -14.907], [1.39, 4.433, -14.913], [-6.114, 6.203, -14.215], [-3.035, 3.124, -14.214], [-3.393, 5.894, -12.744], [-0.314, 2.815, -12.745], [0.286, 6.401, -12.67], [-2.793, 9.48, -12.669], [-1.673, 4.653, -10.389], [-4.751, 7.732, -10.389], [1.615, 4.587, -10.383], [-1.461, 7.666, -10.383], [-1.472, 1.546, -10.303], [-4.547, 4.624, -10.303], [-1.542, 9.21, -9.268], [1.537, 6.131, -9.268], [-1.539, 3.113, -9.263], [-4.617, 6.192, -9.264], [1.539, 3.085, -9.249], [-1.54, 6.163, -9.248], [-3.076, 9.228, -8.172], [0.002, 6.149, -8.172], [-3.077, 12.313, -8.175], [0.001, 9.235, -8.174], [-0.002, 3.101, -8.168], [-3.081, 6.179, -8.168], [-0.007, 1.546, -7.092], [-3.084, 4.624, -7.091], [0.004, 7.695, -7.089], [-3.076, 10.774, -7.089], [-0.0, 4.624, -7.074], [-3.079, 7.703, -7.073], [1.539, 7.698, -5.991], [-4.623, 7.699, -5.991], [-1.544, 4.621, -5.99], [-1.54, 10.776, -5.992], [1.542, 4.619, -5.989], [-1.536, 7.699, -5.99], [-1.541, 3.08, -4.902], [-1.54, 6.159, -4.901], [-1.538, 9.238, -4.901], [-4.619, 6.159, -4.902], [1.538, 3.08, -4.901], [1.54, 6.159, -4.901], [3.079, 6.157, -3.81], [0.0, 3.079, -3.81], [0.0, 6.157, -3.81], [0.0, 9.236, -3.81], [-3.079, 6.157, -3.81], [-3.079, 9.236, -3.81], [0.0, 1.539, -2.721], [0.0, 4.618, -2.721], [0.0, 7.696, -2.721], [-3.079, 4.618, -2.721], [-3.079, 7.696, -2.721], [-3.079, 10.775, -2.721], [-1.539, 10.775, -1.633], [-4.618, 7.696, -1.633], [1.539, 4.618, -1.633], [1.539, 7.696, -1.633], [-1.539, 4.618, -1.633], [-1.539, 7.696, -1.633], [-4.618, 6.157, -0.544], [1.539, 3.079, -0.544], [1.539, 6.157, -0.544], [-1.539, 3.079, -0.544], [-1.539, 6.157, -0.544], [-1.539, 9.236, -0.544], [0.0, 9.236, 0.544], [-3.079, 6.157, 0.544], [-3.079, 9.236, 0.544], [3.079, 6.157, 0.544], [0.0, 3.079, 0.544], [0.0, 6.157, 0.544], [-3.079, 4.618, 1.633], [-3.079, 7.696, 1.633], [-3.079, 10.775, 1.633], [0.0, 1.539, 1.633], [0.0, 4.618, 1.633], [0.0, 7.696, 1.633], [1.539, 7.696, 2.721], [-1.539, 4.618, 2.721], [-1.539, 7.696, 2.721], [-1.539, 10.775, 2.721], [-4.618, 7.696, 2.721], [1.539, 4.618, 2.721], [-1.539, 3.079, 3.81], [-1.539, 6.157, 3.81], [-1.539, 9.236, 3.81], [-4.618, 6.157, 3.81], [1.539, 3.079, 3.81], [1.539, 6.157, 3.81], [3.081, 6.15, 4.902], [0.002, 3.078, 4.9], [0.0, 6.145, 4.896], [-0.0, 9.244, 4.896], [-3.08, 6.155, 4.9], [-3.08, 9.239, 4.902], [-0.002, 7.695, 5.96], [-3.085, 7.696, 5.987], [0.007, 1.536, 5.986], [0.003, 4.607, 6.006], [-3.078, 10.773, 6.011], [-3.08, 4.624, 6.006], [1.529, 7.689, 7.039], [-1.53, 7.697, 7.043], [-4.618, 7.692, 7.085], [-1.538, 4.616, 7.101], [-4.616, 4.619, 7.108], [1.54, 4.611, 7.109], [-1.559, 3.057, 8.144], [-1.519, 6.172, 8.146], [1.531, 6.162, 8.148], [-1.534, 9.228, 8.157], [-4.604, 9.23, 8.207], [-4.628, 6.152, 8.21], [-0.028, 2.8, 9.2], [-3.043, 6.438, 9.206], [-0.011, 8.977, 9.244], [0.013, 6.395, 9.257], [-0.047, 0.256, 9.269], [-3.036, 8.974, 9.282], [-4.383, 4.879, 11.428], [1.276, 4.328, 11.504], [-1.306, 1.84, 11.669], [-1.82, 7.376, 11.736], [-4.588, 7.732, 13.067], [-1.491, 4.662, 13.12], [2.906, 5.963, 13.733], [-0.202, 9.105, 13.856], [-3.445, 5.824, 15.279], [-0.35, 2.719, 15.292], [0.196, 6.32, 15.248], [-2.935, 9.439, 15.233], [-0.209, 9.044, 16.683], [2.888, 5.981, 16.741], [-1.472, 4.699, 17.447], [-4.552, 7.774, 17.462], [-1.827, 7.419, 18.88], [1.248, 4.339, 18.886], [-1.317, 1.785, 18.886], [-4.388, 4.859, 18.884], [-1.468, 4.704, 20.309], [-4.544, 7.782, 20.312], [-0.194, 9.056, 21.055], [2.888, 5.98, 21.061], [-3.434, 5.818, 22.484], [-0.357, 2.742, 22.484], [0.172, 6.343, 22.529], [-2.905, 9.419, 22.53]]}, "structure_relaxed_in_r2scan": {"lattice_angstrom": [[3.079, 6.157, 0.0], [-6.157, 6.157, 0.0], [1.491, 1.595, 38.857]], "species": ["Ge", "Ge", "Ge", "Ge", "La", "La", "La", "La", "Si", "Si", "Si", "Si", "Si", "Si", "C", "C", "C", "C", "C", "C", "Si", "Si", "Si", "Si", "Si", "Si", "C", "C", "C", "C", "C", "C", "Si", "Si", "Si", "Si", "Si", "Si", "C", "C", "C", "C", "C", "C", "Si", "Si", "Si", "Si", "Si", "Si", "C", "C", "C", "C", "C", "C", "Si", "Si", "Si", "Si", "Si", "Si", "C", "C", "C", "C", "C", "C", "Si", "Si", "Si", "Si", "Si", "Si", "C", "C", "C", "C", "C", "C", "Si", "Si", "Si", "Si", "Si", "Si", "C", "C", "C", "C", "C", "C", "Si", "Si", "Si", "Si", "Si", "Si", "C", "C", "C", "C", "C", "C", "Si", "Si", "Si", "Si", "Si", "Si", "C", "C", "C", "C", "C", "C", "Si", "Si", "Si", "Si", "Si", "Si", "La", "La", "La", "La", "Ge", "Ge", "Ge", "Ge", "La", "La", "La", "La", "Ge", "Ge", "Ge", "Ge", "La", "La", "La", "La", "Ge", "Ge", "Ge", "Ge", "La", "La", "La", "La"], "cartesian_positions_angstrom": [[-1.677, 7.48, -14.944], [1.406, 4.403, -14.936], [-6.082, 6.169, -14.246], [-3.003, 3.09, -14.245], [-3.363, 5.857, -12.777], [-0.287, 2.779, -12.773], [0.331, 6.391, -12.667], [-2.748, 9.471, -12.663], [-1.562, 4.651, -10.395], [-4.634, 7.728, -10.396], [1.61, 4.58, -10.375], [-1.461, 7.657, -10.374], [-1.586, 1.556, -10.306], [-4.647, 4.636, -10.307], [-1.55, 9.222, -9.26], [1.528, 6.143, -9.26], [-1.537, 3.109, -9.26], [-4.615, 6.189, -9.259], [1.542, 3.071, -9.236], [-1.536, 6.15, -9.234], [-3.078, 9.226, -8.161], [0.0, 6.146, -8.16], [-3.083, 12.322, -8.174], [-0.004, 9.243, -8.173], [0.0, 3.087, -8.167], [-3.078, 6.166, -8.166], [-0.007, 1.543, -7.081], [-3.086, 4.622, -7.08], [0.003, 7.699, -7.083], [-3.075, 10.778, -7.083], [0.001, 4.615, -7.068], [-3.078, 7.695, -7.069], [1.537, 7.698, -5.988], [-4.621, 7.696, -5.989], [-1.542, 4.617, -5.988], [-1.541, 10.777, -5.987], [1.542, 4.619, -5.988], [-1.537, 7.697, -5.988], [-1.54, 3.079, -4.898], [-1.539, 6.157, -4.899], [-1.54, 9.236, -4.898], [-4.619, 6.158, -4.898], [1.54, 3.079, -4.899], [1.539, 6.158, -4.899], [3.079, 6.157, -3.81], [0.0, 3.079, -3.81], [0.0, 6.157, -3.81], [0.0, 9.236, -3.81], [-3.079, 6.157, -3.81], [-3.079, 9.236, -3.81], [0.0, 1.539, -2.721], [0.0, 4.618, -2.721], [0.0, 7.696, -2.721], [-3.079, 4.618, -2.721], [-3.079, 7.696, -2.721], [-3.079, 10.775, -2.721], [-1.539, 10.775, -1.633], [-4.618, 7.696, -1.633], [1.539, 4.618, -1.633], [1.539, 7.696, -1.633], [-1.539, 4.618, -1.633], [-1.539, 7.696, -1.633], [-4.618, 6.157, -0.544], [1.539, 3.079, -0.544], [1.539, 6.157, -0.544], [-1.539, 3.079, -0.544], [-1.539, 6.157, -0.544], [-1.539, 9.236, -0.544], [0.0, 9.236, 0.544], [-3.079, 6.157, 0.544], [-3.079, 9.236, 0.544], [3.079, 6.157, 0.544], [0.0, 3.079, 0.544], [0.0, 6.157, 0.544], [-3.079, 4.618, 1.633], [-3.079, 7.696, 1.633], [-3.079, 10.775, 1.633], [0.0, 1.539, 1.633], [0.0, 4.618, 1.633], [0.0, 7.696, 1.633], [1.539, 7.696, 2.721], [-1.539, 4.618, 2.721], [-1.539, 7.696, 2.721], [-1.539, 10.775, 2.721], [-4.618, 7.696, 2.721], [1.539, 4.618, 2.721], [-1.539, 3.079, 3.81], [-1.539, 6.157, 3.81], [-1.539, 9.236, 3.81], [-4.618, 6.157, 3.81], [1.539, 3.079, 3.81], [1.539, 6.157, 3.81], [3.08, 6.15, 4.9], [0.002, 3.081, 4.899], [-0.0, 6.146, 4.898], [-0.0, 9.245, 4.897], [-3.08, 6.15, 4.899], [-3.08, 9.24, 4.901], [-0.001, 7.696, 5.958], [-3.083, 7.691, 5.979], [0.004, 1.538, 5.979], [0.0, 4.608, 6.009], [-3.079, 10.774, 6.009], [-3.08, 4.623, 6.01], [1.529, 7.693, 7.04], [-1.53, 7.695, 7.041], [-4.618, 7.693, 7.069], [-1.54, 4.615, 7.112], [-4.619, 4.619, 7.11], [1.54, 4.612, 7.109], [-1.56, 3.052, 8.155], [-1.518, 6.176, 8.155], [1.534, 6.167, 8.143], [-1.541, 9.221, 8.146], [-4.602, 9.221, 8.193], [-4.631, 6.163, 8.204], [-0.019, 2.817, 9.21], [-3.047, 6.43, 9.211], [-0.029, 8.982, 9.264], [0.022, 6.394, 9.274], [-0.054, 0.258, 9.271], [-3.037, 8.979, 9.278], [-4.365, 4.893, 11.447], [1.25, 4.334, 11.534], [-1.308, 1.831, 11.644], [-1.83, 7.413, 11.72], [-4.583, 7.75, 13.069], [-1.474, 4.683, 13.115], [2.905, 5.993, 13.854], [-0.189, 9.113, 13.88], [-3.42, 5.828, 15.262], [-0.33, 2.753, 15.279], [0.151, 6.34, 15.284], [-2.945, 9.407, 15.27], [-0.196, 9.076, 16.663], [2.881, 5.987, 16.662], [-1.45, 4.735, 17.457], [-4.522, 7.804, 17.461], [-1.809, 7.468, 18.86], [1.267, 4.38, 18.858], [-1.312, 1.794, 18.831], [-4.385, 4.869, 18.842], [-1.472, 4.716, 20.24], [-4.552, 7.792, 20.24], [-0.195, 9.071, 20.996], [2.884, 5.994, 20.974], [-3.44, 5.815, 22.443], [-0.364, 2.735, 22.438], [0.172, 6.336, 22.446], [-2.916, 9.422, 22.447]]}}, {"contact_face": "(110)", "contact_strains_percent": [1.6, -5.8], "area_angstrom2": 47.4, "formula": "C51Ge12La16Si55", "electron_barrier_eV": 0.51, "hole_barrier_eV": 1.72, "interface_energy_J_per_m2": 1.74, "k_mesh": [4, 4, 1], "largest_force_eV_per_angstrom": 0.111, "relaxation_settled": true, "thickest_mixed_layer_angstrom": 0.0, "contact_atoms": 28, "contact_atoms_over_3.6_angstrom_from_the_semiconductors": 20, "structure_from_the_learned_potential": {"lattice_angstrom": [[3.079, 6.157, 0.0], [-6.157, 3.079, 0.0], [-0.269, -3.046, 39.826]], "species": ["Ge", "Ge", "La", "La", "La", "La", "Si", "Si", "Si", "Si", "Si", "C", "C", "C", "C", "C", "Si", "Si", "Si", "Si", "Si", "C", "C", "C", "C", "C", "Si", "Si", "Si", "Si", "Si", "C", "C", "C", "C", "C", "Si", "Si", "Si", "Si", "Si", "C", "C", "C", "C", "C", "Si", "Si", "Si", "Si", "Si", "C", "C", "C", "C", "C", "Si", "Si", "Si", "Si", "Si", "C", "C", "C", "C", "C", "Si", "Si", "Si", "Si", "Si", "C", "C", "C", "C", "C", "Si", "Si", "Si", "Si", "Si", "C", "C", "C", "C", "C", "Si", "Si", "Si", "Si", "Si", "C", "C", "C", "C", "C", "Si", "Si", "Si", "Si", "Si", "C", "C", "C", "C", "C", "Si", "Si", "Si", "Si", "Si", "C", "La", "La", "La", "La", "Ge", "Ge", "Ge", "Ge", "La", "La", "La", "La", "Ge", "Ge", "Ge", "Ge", "La", "La", "La", "La", "Ge", "Ge"], "cartesian_positions_angstrom": [[-0.083, 7.252, -14.708], [-1.263, 4.77, -14.609], [-0.2, 1.969, -13.495], [-3.049, 7.096, -13.101], [-3.218, 3.368, -12.611], [0.031, 5.931, -12.002], [-1.225, 1.622, -10.395], [-4.787, 4.687, -10.361], [-1.817, 7.715, -10.329], [1.885, 4.545, -10.308], [-1.833, 4.584, -10.287], [1.543, 6.177, -9.338], [-1.529, 6.146, -9.277], [-4.63, 3.102, -9.277], [-1.547, 3.08, -9.225], [-4.61, 6.159, -9.195], [0.015, 6.161, -8.209], [-0.005, 0.017, -8.18], [-3.098, 3.063, -8.173], [0.0, 3.111, -8.147], [-3.074, 6.14, -8.139], [-0.006, 7.682, -7.098], [0.005, 4.647, -7.085], [-3.077, 7.705, -7.088], [-0.008, 1.55, -7.083], [-3.075, 4.601, -7.074], [-1.539, 7.696, -5.992], [-1.544, 1.54, -5.992], [1.542, 4.626, -5.989], [-1.536, 4.621, -5.986], [-4.621, 4.616, -5.987], [-4.617, 3.077, -4.902], [1.538, 3.082, -4.905], [1.539, 6.161, -4.9], [-1.538, 3.079, -4.904], [-1.541, 6.159, -4.901], [0.0, 6.157, -3.81], [-3.079, 3.079, -3.81], [-3.079, 6.157, -3.81], [0.0, 0.0, -3.81], [0.0, 3.079, -3.81], [-3.079, 1.539, -2.721], [-3.079, 4.618, -2.721], [-3.079, 7.696, -2.721], [0.0, 1.539, -2.721], [0.0, 4.618, -2.721], [1.539, 4.618, -1.633], [-1.539, 1.539, -1.633], [-1.539, 4.618, -1.633], [-1.539, 7.696, -1.633], [-4.618, 4.618, -1.633], [1.539, 6.157, -0.544], [-1.539, 3.079, -0.544], [-1.539, 6.157, -0.544], [-4.618, 3.079, -0.544], [1.539, 3.079, -0.544], [-3.079, 6.157, 0.544], [0.0, 0.0, 0.544], [0.0, 3.079, 0.544], [0.0, 6.157, 0.544], [-3.079, 3.079, 0.544], [-3.079, 7.696, 1.633], [0.0, 1.539, 1.633], [0.0, 4.618, 1.633], [-3.079, 1.539, 1.633], [-3.079, 4.618, 1.633], [-1.539, 4.618, 2.721], [-1.539, 7.696, 2.721], [-4.618, 4.618, 2.721], [1.539, 4.618, 2.721], [-1.539, 1.539, 2.721], [-1.539, 6.157, 3.81], [-4.618, 3.079, 3.81], [1.539, 3.079, 3.81], [1.539, 6.157, 3.81], [-1.539, 3.079, 3.81], [0.0, 3.074, 4.898], [0.0, 6.154, 4.896], [-3.078, 3.079, 4.897], [-3.08, 6.156, 4.899], [0.001, -0.002, 4.898], [0.0, 7.695, 5.984], [0.002, 4.614, 5.987], [-3.078, 7.695, 5.992], [-0.002, 1.534, 5.993], [-3.077, 4.618, 5.994], [-1.534, 4.616, 7.076], [-1.534, 7.688, 7.074], [-1.544, 1.532, 7.076], [1.538, 4.619, 7.078], [-4.618, 4.614, 7.08], [-1.538, 3.072, 8.161], [-4.637, 3.063, 8.168], [-4.598, 6.164, 8.168], [-1.509, 6.153, 8.179], [1.508, 6.156, 8.184], [-3.087, 3.063, 9.232], [0.011, 3.085, 9.237], [-3.04, 6.155, 9.244], [3.043, 6.149, 9.254], [-0.002, 6.147, 9.316], [-3.046, 4.602, 10.284], [0.013, 1.544, 10.298], [-3.093, 7.692, 10.345], [-0.042, 7.7, 10.408], [0.016, 4.605, 10.417], [-4.563, 4.628, 11.323], [-1.506, 1.876, 11.367], [-1.574, 4.281, 11.438], [-1.627, 7.992, 11.468], [1.587, 4.218, 11.479], [-4.633, 3.299, 12.647], [0.018, 6.245, 13.08], [0.246, 2.313, 13.832], [-3.065, 7.953, 14.226], [-2.813, 3.801, 14.604], [-1.768, 1.002, 15.766], [0.126, 4.713, 15.773], [-5.268, 3.658, 16.558], [-4.079, 5.995, 16.498], [-1.235, 6.931, 17.371], [-0.84, 2.885, 18.092], [1.85, 5.394, 18.509], [-3.917, 4.439, 19.238], [-1.034, 5.332, 20.075], [-2.914, 1.587, 20.074], [-0.354, 1.146, 20.886], [0.844, 3.562, 20.888], [-2.432, 7.536, 21.744], [-2.048, 3.496, 22.444], [0.653, 6.019, 22.859], [1.035, 1.964, 23.611], [-2.272, 5.959, 24.466], [-4.134, 2.147, 24.439]]}, "structure_relaxed_in_r2scan": {"lattice_angstrom": [[3.079, 6.157, 0.0], [-6.157, 3.079, 0.0], [-0.362, -3.017, 39.952]], "species": ["Ge", "Ge", "La", "La", "La", "La", "Si", "Si", "Si", "Si", "Si", "C", "C", "C", "C", "C", "Si", "Si", "Si", "Si", "Si", "C", "C", "C", "C", "C", "Si", "Si", "Si", "Si", "Si", "C", "C", "C", "C", "C", "Si", "Si", "Si", "Si", "Si", "C", "C", "C", "C", "C", "Si", "Si", "Si", "Si", "Si", "C", "C", "C", "C", "C", "Si", "Si", "Si", "Si", "Si", "C", "C", "C", "C", "C", "Si", "Si", "Si", "Si", "Si", "C", "C", "C", "C", "C", "Si", "Si", "Si", "Si", "Si", "C", "C", "C", "C", "C", "Si", "Si", "Si", "Si", "Si", "C", "C", "C", "C", "C", "Si", "Si", "Si", "Si", "Si", "C", "C", "C", "C", "C", "Si", "Si", "Si", "Si", "Si", "C", "La", "La", "La", "La", "Ge", "Ge", "Ge", "Ge", "La", "La", "La", "La", "Ge", "Ge", "Ge", "Ge", "La", "La", "La", "La", "Ge", "Ge"], "cartesian_positions_angstrom": [[-0.107, 7.226, -14.756], [-1.248, 4.812, -14.649], [-0.163, 1.988, -13.436], [-3.024, 7.163, -13.147], [-3.187, 3.4, -12.659], [-0.008, 5.942, -12.001], [-1.239, 1.625, -10.399], [-4.78, 4.675, -10.381], [-1.807, 7.737, -10.336], [1.882, 4.54, -10.318], [-1.814, 4.546, -10.296], [1.548, 6.172, -9.331], [-1.533, 6.136, -9.287], [-4.633, 3.101, -9.244], [-1.553, 3.067, -9.198], [-4.615, 6.153, -9.197], [0.013, 6.155, -8.209], [-0.013, 0.016, -8.174], [-3.1, 3.055, -8.156], [0.003, 3.109, -8.143], [-3.077, 6.134, -8.148], [-0.01, 7.676, -7.082], [0.004, 4.642, -7.073], [-3.079, 7.698, -7.084], [-0.009, 1.548, -7.074], [-3.074, 4.601, -7.063], [-1.542, 7.691, -5.99], [-1.546, 1.539, -5.99], [1.541, 4.622, -5.989], [-1.536, 4.62, -5.984], [-4.621, 4.616, -5.986], [-4.618, 3.075, -4.899], [1.538, 3.08, -4.899], [1.54, 6.158, -4.896], [-1.539, 3.078, -4.898], [-1.542, 6.157, -4.894], [0.0, 6.157, -3.81], [-3.079, 3.079, -3.81], [-3.079, 6.157, -3.81], [0.0, 0.0, -3.81], [0.0, 3.079, -3.81], [-3.079, 1.539, -2.721], [-3.079, 4.618, -2.721], [-3.079, 7.696, -2.721], [0.0, 1.539, -2.721], [0.0, 4.618, -2.721], [1.539, 4.618, -1.633], [-1.539, 1.539, -1.633], [-1.539, 4.618, -1.633], [-1.539, 7.696, -1.633], [-4.618, 4.618, -1.633], [1.539, 6.157, -0.544], [-1.539, 3.079, -0.544], [-1.539, 6.157, -0.544], [-4.618, 3.079, -0.544], [1.539, 3.079, -0.544], [-3.079, 6.157, 0.544], [0.0, 0.0, 0.544], [0.0, 3.079, 0.544], [0.0, 6.157, 0.544], [-3.079, 3.079, 0.544], [-3.079, 7.696, 1.633], [0.0, 1.539, 1.633], [0.0, 4.618, 1.633], [-3.079, 1.539, 1.633], [-3.079, 4.618, 1.633], [-1.539, 4.618, 2.721], [-1.539, 7.696, 2.721], [-4.618, 4.618, 2.721], [1.539, 4.618, 2.721], [-1.539, 1.539, 2.721], [-1.539, 6.157, 3.81], [-4.618, 3.079, 3.81], [1.539, 3.079, 3.81], [1.539, 6.157, 3.81], [-1.539, 3.079, 3.81], [0.0, 3.076, 4.898], [0.0, 6.154, 4.897], [-3.078, 3.077, 4.898], [-3.08, 6.155, 4.899], [0.002, -0.002, 4.899], [0.002, 7.694, 5.98], [0.002, 4.613, 5.984], [-3.077, 7.694, 5.986], [0.0, 1.535, 5.986], [-3.076, 4.615, 5.987], [-1.535, 4.612, 7.074], [-1.533, 7.686, 7.072], [-1.543, 1.532, 7.072], [1.54, 4.619, 7.075], [-4.616, 4.613, 7.076], [-1.537, 3.068, 8.155], [-4.631, 3.062, 8.156], [-4.594, 6.162, 8.157], [-1.512, 6.148, 8.165], [1.513, 6.157, 8.169], [-3.087, 3.06, 9.233], [0.018, 3.083, 9.228], [-3.035, 6.154, 9.241], [3.044, 6.143, 9.236], [-0.003, 6.144, 9.307], [-3.034, 4.597, 10.279], [0.028, 1.537, 10.27], [-3.098, 7.693, 10.324], [-0.047, 7.699, 10.394], [0.024, 4.592, 10.398], [-4.549, 4.631, 11.324], [-1.497, 1.834, 11.339], [-1.565, 4.279, 11.453], [-1.648, 7.958, 11.471], [1.58, 4.252, 11.467], [-4.596, 3.3, 12.649], [0.007, 6.299, 13.116], [0.247, 2.323, 13.77], [-3.058, 7.997, 14.21], [-2.788, 3.796, 14.611], [-1.721, 1.018, 15.784], [0.23, 4.731, 15.79], [-5.282, 3.693, 16.548], [-4.115, 6.005, 16.504], [-1.263, 6.962, 17.39], [-0.846, 2.901, 18.116], [1.83, 5.412, 18.553], [-3.908, 4.444, 19.306], [-1.012, 5.345, 20.113], [-2.908, 1.574, 20.109], [-0.393, 1.199, 20.933], [0.791, 3.577, 20.935], [-2.469, 7.566, 21.725], [-2.085, 3.514, 22.487], [0.618, 6.022, 22.955], [1.03, 1.969, 23.661], [-2.297, 6.022, 24.526], [-4.176, 2.162, 24.52]]}}], "notes_on_the_results": {"notes": ["the search could add or remove atoms at the chemical potentials given, as if from a reservoir, and the interface energy includes what that gained; had the two crystals been their only source, with pure elements left over, the same cells would give 2.45 J/m², or less if those elements reacted in turn"]}, "run_times": ["structure search with the learned potential PET-MAD, 2 runs (134 to 150 atoms): 475 to 940 s each on 16 vCPUs (AMD EPYC, Intel Xeon).", "r²SCAN relaxation in our DFT code, 2 runs (134 to 150 atoms): 76 to 119 s each on 16 vCPUs (AMD EPYC, Intel Xeon).", "r²SCAN single point in our DFT code (150 atoms): 800 s on 16 vCPUs (Intel Xeon).", "r²SCAN single point in our DFT code (134 atoms): 180 s on 16 vCPUs (Intel Xeon)."]}